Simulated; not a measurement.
{"formula": "Ba2Ca2Bi2S", "space_group": "I4/mmm", "property": "phonon spectrum", "method": {"name": "harmonic phonons by finite displacements in r²SCAN+rVV10", "program": "Our DFT code for the forces and phonopy 4.13 for the interpolation, with our own scripts for the force constants and sums", "known_error": "In our tests of r²SCAN, 11 of 136 crystals with a measured structure had an imaginary mode, and in 7 crystals whose lowest mode was at 20i to 73i cm⁻¹, VASP's lay within 9 cm⁻¹ of it."}, "notes": ["The force constants are from frozen waves at 4 distinct wavevectors, on a superlattice that is at least 10 Å across.", "The LO–TO splitting is from Born charges and ε∞ found by perturbation theory in our DFT code with r²SCAN.", "The optical frequencies at Γ are without the shift of the longitudinal modes.", "The zone's boundary is listed only where a wave doubles the cell.", "The dispersion's lines are in the reciprocal axes of the conventional cell, and run from Γ up to the wave that doubles the primitive cell. A point with * is interpolated, which is least sure for the lowest branches, and can make a real mode imaginary. At ζ = 0 the longitudinal modes have their shift for that direction.", "A negative frequency is an imaginary one.", "Wavevectors q are in the reciprocal axes of the conventional cell.", "The vibrations are calculated without spin–orbit coupling, which can shift them with such heavy atoms.", "The remaining notes are on the crystal's structure and ground state.", "The ground state's two gaps alone don't show whether spin–orbit coupling has inverted the bands.", "Without spin–orbit coupling, the gap in r²SCAN+rVV10 of a compound of Pb, Bi or Po can be far wider than the real one, as it is in PbTe and Bi₂Te₃.", "With spin–orbit coupling a gap in r²SCAN+rVV10 is usually too narrow, unless the bands are inverted, so it needn't be nearer the real one than the gap without."], "caution": "Some of these results are doubtful; see the notes after them.", "structure": {"cell": {"a": 5.262, "c": 18.177}, "sites": [["Ba", "4e", 0, 0, 0.173], ["Ca", "4c", 0, 0.5, 0], ["Bi", "4e", 0, 0, 0.373], ["S", "2a", 0, 0, 0]], "relaxed_in": "r²SCAN+rVV10", "starting_structure": "a calculated one from the Alexandria database"}, "values": {"has_imaginary_modes": true, "most_imaginary_frequency_cm-1": -30, "most_imaginary_at": "q = (1/2, 1/2, 0)", "highest_frequency_cm-1": 389, "optical_frequencies_at_gamma_cm-1": [46, 46, 52, 52, 66, 66, 75, 83, 89, 89, 97, 100, 142, 142, 153, 191, 378, 378], "highest_longitudinal_frequency_at_gamma_cm-1": 389, "frequencies_at_zone_boundary_cm-1": {"q = (1/2, 1/2, 0)": [-30, 35, 48, 54, 58, 58, 60, 61, 61, 65, 70, 84, 96, 107, 108, 176, 189, 261, 309, 310, 326], "q = (0, 0, 1)": [25, 25, 36, 36, 57, 57, 58, 62, 64, 64, 77, 89, 89, 96, 116, 143, 143, 156, 213, 378, 378], "q = (1/2, 0, 1/2)": [48, 50, 52, 53, 53, 55, 58, 61, 66, 68, 84, 99, 107, 110, 126, 126, 134, 187, 296, 315, 379]}, "dispersion_cm-1": {"(ζ, 0, 0)": {"ζ = 0": [0, 0, 0, 46, 46, 52, 64, 66, 66, 75, 83, 89, 97, 100, 106, 142, 153, 156, 191, 378, 389], "ζ = 1/4*": [30, 31, 47, 48, 53, 53, 59, 62, 67, 72, 83, 97, 100, 102, 127, 136, 145, 188, 205, 370, 378], "ζ = 1/2*": [47, 50, 52, 52, 53, 53, 61, 62, 67, 69, 79, 100, 107, 110, 126, 127, 134, 187, 296, 315, 379], "ζ = 3/4*": [36, 39, 41, 51, 56, 57, 61, 63, 63, 67, 78, 97, 98, 104, 124, 137, 145, 194, 204, 367, 378], "ζ = 1": [25, 25, 36, 36, 57, 57, 58, 62, 64, 64, 77, 89, 89, 96, 116, 143, 143, 156, 213, 378, 378]}, "(ζ, ζ, 0)": {"ζ = 0": [0, 0, 0, 46, 46, 52, 64, 66, 66, 75, 83, 89, 97, 100, 106, 142, 153, 156, 191, 378, 389], "ζ = 1/8*": [21, 26, 36, 49, 49, 53, 63, 63, 69, 73, 83, 89, 99, 100, 124, 149, 152, 170, 189, 372, 386], "ζ = 1/4*": [37, 42, 50, 52, 55, 55, 57, 60, 70, 71, 72, 82, 99, 105, 134, 151, 187, 188, 215, 354, 375], "ζ = 3/8*": [21, 40, 49, 51, 58, 58, 59, 60, 62, 67, 69, 83, 97, 108, 116, 169, 188, 234, 270, 329, 353], "ζ = 1/2": [-30, 35, 48, 54, 58, 58, 60, 61, 61, 65, 70, 84, 96, 107, 108, 176, 189, 261, 309, 310, 326]}, "(0, 0, ζ)": {"ζ = 0": [0, 0, 0, 46, 46, 52, 52, 66, 66, 75, 89, 89, 97, 100, 102, 142, 142, 156, 215, 378, 378], "ζ = 1/4*": [8, 8, 17, 44, 44, 53, 53, 66, 66, 74, 89, 89, 94, 97, 107, 142, 142, 156, 214, 378, 378], "ζ = 1/2*": [16, 16, 34, 41, 41, 55, 55, 65, 65, 71, 87, 89, 89, 97, 112, 142, 142, 156, 214, 378, 378], "ζ = 3/4*": [22, 22, 38, 38, 48, 56, 56, 65, 65, 67, 80, 89, 89, 96, 115, 143, 143, 156, 213, 378, 378], "ζ = 1": [25, 25, 36, 36, 57, 57, 58, 62, 64, 64, 77, 89, 89, 96, 116, 143, 143, 156, 213, 378, 378]}}, "density_of_states": {"bin_width_cm-1": 20, "percent_of_modes": [0, 5, 27, 17, 11, 7, 5, 5, 2, 5, 1, 1, 1, 1, 1, 1, 1, 2, 5, 1], "percent_imaginary": 0.2}, "mean_frequency_cm-1": null, "zero_point_energy_meV_per_atom": null, "vibrational_entropy_J_per_K_mol_atoms": null, "isochoric_heat_capacity_J_per_K_mol_atoms": null}, "ground_state": {"method": "r²SCAN+rVV10", "program": "our DFT code", "energy_above_hull_meV_per_atom": 0, "magnetic_order": "none"}, "notes_on_the_results": {"notes": ["There are imaginary modes at 1 of the 4 wavevectors that were calculated. The lowest calculated mode is 30i cm⁻¹ at q = (1/2, 1/2, 0). It has 100% of its kinetic energy on Ca, and moves the atoms mostly perpendicular to c. Ca moves furthest. So the crystal would distort at 0 K, unless zero-point motion prevents it. Heat can make such a structure stable, which harmonic phonons can't show.", "The sums over the modes don't count as values, since they need every mode to be real. With every imaginary mode, which is 0.2% of all, taken as a real one of the same size, the sums over the zone give a mean frequency of 119 cm⁻¹, a zero-point energy of 22.2 meV per atom, and at 298 K an entropy of 45.6 and a heat capacity of 23.9 J/(K·mol of atoms)."]}, "run_times": {"this_property": ["Our DFT code, r²SCAN+rVV10 single point (7 atoms, 256 k-points): 19 s on 4 vCPUs (AMD EPYC).", "Our DFT code, r²SCAN+rVV10 single point, 24 runs: from 18 s (7 atoms, 256 k-points) to 45 s (14 atoms, 128 k-points) on 16 vCPUs (AMD EPYC), summing to 12 min.", "Our DFT code, r²SCAN DFPT permittivity and Born charges with their ground state (7 atoms, 147 k-points, 588-point k-mesh for the density and further k-points of its own for the field's response): 57 s on 16 vCPUs (AMD EPYC).", "phonopy, phonon spectrum and thermal properties from given force constants (7 atoms): 2 s on 4 vCPUs (Intel Xeon).", "phonopy, phonon density of states from given force constants (7 atoms): 1 s on 4 vCPUs (Intel Xeon).", "phonopy, phonon dispersion from given force constants (7 atoms): 1 s on 4 vCPUs (Intel Xeon).", "Together these used 3.6 vCPU-hours."]}}